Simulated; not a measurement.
{"material": "amorphous SiO₂/largely crystalline HfO₂ with an oxide layer of 50% Dy and 50% Mg", "family": "dipole layers between amorphous silica and largely crystalline hafnia", "design": {"dopant": "Mg", "codopant": "Dy", "share": 50}, "added_cations_1e14_per_cm2": {"Dy": 3.63, "Mg": 3.63}, "method": "Learned potentials made this structure. NEP89 quenched the two films, and PET-MAD relaxed them, and then, with every mass set to 25 u, melted the middle of the stack at 5000 K, held it at 3200 K for 4.5 ps, cooled it to 1400 K in 9 ps and then to 100 K, and relaxed it. r²SCAN in our DFT code at 500 eV (PAW, Γ point, dipole correction) then relaxed it for up to 12 steps, towards 0.12 eV/Å. Atoms tagged 0 stayed where the potentials put them, and those tagged 2 moved as one body. The undoped stacks' and crystalline oxides' values were calculated beforehand in our DFT code, with the same PAW files. A threshold shift is the vacuum step of a blank, which is the same stack with a layer of HfO₂, less this stack's. The learned potential is poor for open 4f shells, so it melted Y in place of Dy, and only the DFT relaxation tells the two apart. There Dy is trivalent, with its 4f electrons held in the core, so their levels are left out of the gap.", "check_against_measurements": "This method missed its check: for six elements, differences between mean shifts were 0.32 V off, where 0.25 was allowed and predicting no change gives 0.44. That supports a large change's direction, and not its size. The other quantities are unchecked. Measured with Dy alone, in other stacks: about −0.25 V from a 1 nm cap, of which an unknown share reached the interface (Van Elshocht et al., Journal of Vacuum Science and Technology B 27, 209, 2009).", "limits": "There is no silicon channel, gate metal or fixed charge, and the layer was put at the interface by hand. The potentials have no explicit long-range electrostatics. PET-MAD's energies favour large dipoles more than r²SCAN's do, so it probably exaggerates differences between layers. The slab's free faces can set its gap. The melt's height is fixed by an assumed volume for each oxide, which the added thickness mostly repeats.", "note": "This is one small glass. Its step scatters from glass to glass by 0.6 to 1.2 V, depending on the layer, so only the mean of many is a prediction. A state's shares are as our DFT code divides it among the atoms, and another division would give other shares.", "caution": "Some of these results are doubtful; see the notes after them.", "zero_of_the_shifts": "The blank only adds HfO₂ to HfO₂, which should shift nothing, yet its vacuum step lies 0.26 ± 0.05 V from that of the stack with no layer, for an unknown cause. So the zero of these shifts is unsure by about that much, and those from the blank were mostly more negative than the measured ones.", "threshold_shift_of_all_cells_V": {"mean": -0.388, "standard_error": 0.078, "cells": 128, "mean_from_the_stack_with_no_layer": -0.124}, "r2SCAN": {"vacuum_step_hafnia_less_silica_eV": -1.925, "slab_gap_eV": 3.741, "highest_filled_state_shares": {"O": 0.95, "Si": 0.04, "Hf": 0.0, "Dy": 0.0, "Mg": 0.01}, "lowest_empty_state_shares": {"O": 0.41, "Si": 0.0, "Hf": 0.58, "Dy": 0.0, "Mg": 0.0}, "threshold_shift_V": 0.573, "largest_force_left_eV_per_angstrom": 0.079, "dopants": {"Dy": {"effective_coordination_number": 5.3, "oxygen_bond_angstrom": 2.249, "share_of_its_oxygens_on_Si": 0.39, "share_of_its_oxygens_on_Hf": 0.72}, "Mg": {"effective_coordination_number": 4.25, "oxygen_bond_angstrom": 2.024, "share_of_its_oxygens_on_Si": 0.53, "share_of_its_oxygens_on_Hf": 0.65}}, "Si_O_Si_bridges": 39, "oxygens_on_one_Si": 18, "O_O_bonds": 0}, "structure_from_the_learned_potentials": {"cell_angstrom": [10.5, 10.5, 28.0], "elements": "O O O O Si O O Si O Si O Si O O O O O Si Si O O Si Si Si O Si O O O Si O O O Si Si O O O Si O Si O O Si O Si O O Si O O O O O Si O O O O O O Si O Si Si O O O Si O O Si O O Hf O O O O O Hf O Hf Hf O O O Hf Hf O Hf Hf O O Hf Hf O O O O O O O O O Hf O O Hf Hf O O O O O O O Hf O O O Hf Hf Hf O Hf Hf O O O Hf O O O Hf O O O Hf O Hf O Hf O Dy O Dy O Dy O O Mg O O O Dy O Mg Mg Mg O O", "tags": "111010101100111010101010011111110101000001110000000000011001110011110001112212122212112122222111111122121221212212112121112111222212211221112122111111111111111111", "positions_angstrom": [[10.124, 7.011, 14.004], [7.851, 8.12, 9.638], [9.792, 1.471, 11.692], [5.884, 2.443, 5.347], [9.79, 2.316, 10.386], [0.564, 1.267, 5.262], [6.888, 0.546, 12.019], [8.22, 1.629, 8.147], [8.898, 5.877, 9.025], [3.096, 5.755, 10.069], [4.979, 0.571, 7.113], [3.121, 4.092, 7.53], [3.302, 8.785, 13.638], [3.244, 8.823, 9.39], [1.09, 8.223, 12.187], [8.508, 2.124, 5.108], [5.95, 1.631, 17.372], [9.2, 8.319, 5.725], [2.672, 7.778, 8.261], [8.0, 7.351, 5.119], [5.63, 0.913, 9.709], [5.835, 0.018, 8.366], [7.127, 0.886, 13.677], [1.862, 1.843, 8.625], [3.276, 1.653, 5.479], [4.72, 8.315, 9.993], [8.369, 2.079, 9.66], [3.468, 4.608, 9.018], [9.973, 3.96, 10.573], [10.136, 7.536, 12.441], [7.735, 5.188, 11.421], [10.126, 6.229, 11.456], [7.012, 6.582, 7.396], [9.042, 5.355, 10.52], [3.934, 6.487, 6.017], [2.013, 6.612, 9.185], [9.583, 1.3, 7.344], [5.411, 6.386, 5.323], [4.66, 1.943, 6.297], [0.157, 7.94, 5.075], [6.974, 6.236, 5.794], [1.93, 0.194, 12.186], [2.855, 1.64, 9.912], [5.732, 1.461, 11.219], [1.915, 0.639, 7.533], [9.534, 1.0, 5.741], [1.792, 3.168, 7.662], [2.84, 7.321, 5.158], [8.152, 7.243, 8.356], [7.395, 0.229, 7.959], [2.162, 9.77, 5.272], [4.149, 7.168, 7.459], [7.429, 4.682, 5.476], [3.195, 5.057, 6.242], [1.643, 8.293, 5.655], [5.983, 3.026, 11.368], [4.417, 6.71, 10.299], [9.048, 9.944, 5.474], [7.467, 2.858, 7.389], [6.084, 10.419, 14.45], [2.571, 5.199, 11.473], [7.284, 1.9, 18.268], [4.41, 3.12, 7.386], [1.981, 0.748, 5.888], [2.789, 1.432, 11.543], [0.465, 1.857, 9.414], [5.596, 8.988, 8.782], [2.137, 2.717, 12.351], [7.337, 3.072, 5.781], [9.196, 7.953, 7.328], [1.437, 8.235, 7.252], [1.866, 9.319, 13.105], [3.899, 3.123, 14.85], [3.704, 0.892, 18.403], [2.236, 0.686, 22.497], [0.483, 7.085, 22.921], [9.894, 4.442, 16.624], [2.239, 9.933, 20.912], [8.622, 7.044, 16.294], [5.737, 9.94, 20.909], [9.235, 0.688, 22.495], [5.736, 7.413, 21.11], [9.388, 10.118, 18.657], [5.736, 0.69, 22.493], [8.862, 8.521, 12.46], [0.803, 9.766, 14.301], [5.736, 2.163, 21.103], [9.009, 6.737, 18.181], [7.487, 8.527, 21.393], [7.487, 4.645, 22.866], [5.736, 5.94, 22.498], [0.488, 3.273, 21.395], [3.987, 4.644, 22.869], [0.617, 3.389, 19.29], [4.081, 2.408, 16.683], [3.22, 4.21, 13.421], [9.816, 9.542, 16.809], [2.624, 8.51, 16.798], [3.713, 6.062, 18.646], [9.927, 3.682, 13.445], [0.486, 4.643, 22.866], [9.237, 7.408, 21.1], [3.538, 0.583, 15.787], [7.489, 7.087, 22.92], [8.262, 8.379, 18.929], [7.487, 3.277, 21.392], [2.236, 7.406, 21.107], [0.56, 8.698, 19.23], [3.985, 8.525, 21.397], [9.84, 5.105, 14.757], [7.486, 9.895, 22.868], [0.485, 9.892, 22.863], [7.089, 3.254, 19.155], [2.236, 2.156, 21.105], [0.628, 0.796, 18.372], [3.96, 8.756, 19.344], [3.984, 7.086, 22.925], [6.722, 4.211, 12.825], [9.237, 2.159, 21.105], [7.188, 5.917, 18.224], [3.999, 3.508, 19.301], [2.214, 4.593, 18.792], [3.986, 3.276, 21.394], [4.66, 9.396, 15.35], [7.337, 0.434, 19.05], [0.097, 2.714, 17.381], [2.236, 5.936, 22.498], [5.736, 4.691, 20.911], [3.985, 1.836, 22.921], [3.987, 9.894, 22.87], [5.513, 4.832, 18.785], [7.485, 1.837, 22.918], [9.234, 9.936, 20.91], [5.007, 5.284, 13.166], [5.288, 10.244, 18.691], [9.237, 4.685, 20.909], [0.486, 1.834, 22.924], [2.274, 3.281, 17.261], [2.349, 7.723, 18.532], [0.943, 6.167, 18.375], [9.236, 5.939, 22.492], [0.596, 1.761, 15.738], [0.487, 8.522, 21.392], [2.238, 4.685, 20.914], [0.03, 1.543, 13.63], [5.295, 4.318, 16.898], [1.482, 10.352, 16.423], [5.515, 7.595, 14.755], [6.526, 6.062, 15.908], [5.561, 9.189, 17.096], [1.561, 4.993, 14.019], [0.758, 4.512, 12.092], [7.779, 5.141, 14.421], [8.785, 1.787, 17.648], [8.614, 0.42, 14.145], [9.099, 8.86, 14.897], [4.313, 1.164, 11.979], [2.17, 0.858, 19.502], [4.762, 7.391, 12.915], [7.419, 9.084, 11.218], [5.414, 8.654, 11.418], [6.927, 2.47, 13.836]]}, "structure_after_r2SCAN": {"cell_angstrom": [10.5, 10.5, 28.0], "elements": "O O O O Si O O Si O Si O Si O O O O O Si Si O O Si Si Si O Si O O O Si O O O Si Si O O O Si O Si O O Si O Si O O Si O O O O O Si O O O O O O Si O Si Si O O O Si O O Si O O Hf O O O O O Hf O Hf Hf O O O Hf Hf O Hf Hf O O Hf Hf O O O O O O O O O Hf O O Hf Hf O O O O O O O Hf O O O Hf Hf Hf O Hf Hf O O O Hf O O O Hf O O O Hf O Hf O Hf O Dy O Dy O Dy O O Mg O O O Dy O Mg Mg Mg O O", "tags": "111010101100111010101010011111110101000001110000000000011001110011110001112212122212112122222111111122121221212212112121112111222212211221112122111111111111111111", "positions_angstrom": [[10.254, 7.151, 13.867], [7.849, 8.087, 9.654], [9.752, 1.569, 11.681], [5.884, 2.443, 5.347], [9.807, 2.37, 10.353], [0.564, 1.267, 5.262], [6.966, 0.651, 11.964], [8.22, 1.629, 8.147], [8.954, 5.887, 8.954], [3.16, 5.806, 10.027], [4.979, 0.571, 7.113], [3.121, 4.092, 7.53], [3.38, 8.925, 13.535], [3.277, 8.861, 9.365], [1.181, 8.348, 12.05], [8.508, 2.124, 5.108], [6.226, 1.885, 17.18], [9.2, 8.319, 5.725], [2.69, 7.809, 8.248], [8.0, 7.351, 5.119], [5.644, 0.921, 9.703], [5.835, 0.018, 8.366], [7.255, 1.022, 13.604], [1.862, 1.843, 8.625], [3.276, 1.653, 5.479], [4.76, 8.348, 9.949], [8.384, 2.144, 9.636], [3.48, 4.626, 9.007], [10.053, 4.013, 10.505], [10.228, 7.655, 12.303], [7.827, 5.232, 11.361], [10.205, 6.311, 11.365], [7.012, 6.582, 7.396], [9.124, 5.407, 10.456], [3.934, 6.487, 6.017], [2.044, 6.656, 9.192], [9.583, 1.3, 7.344], [5.411, 6.386, 5.323], [4.66, 1.943, 6.297], [0.157, 7.94, 5.075], [6.974, 6.236, 5.794], [1.964, 0.327, 12.11], [2.906, 1.723, 9.874], [5.783, 1.539, 11.185], [1.915, 0.639, 7.533], [9.534, 1.0, 5.741], [1.792, 3.168, 7.662], [2.84, 7.321, 5.158], [8.152, 7.243, 8.356], [7.395, 0.229, 7.959], [2.162, 9.77, 5.272], [4.149, 7.168, 7.459], [7.429, 4.682, 5.476], [3.195, 5.057, 6.242], [1.643, 8.293, 5.655], [6.01, 3.114, 11.324], [4.486, 6.748, 10.238], [9.048, 9.944, 5.474], [7.467, 2.858, 7.389], [6.206, 10.567, 14.366], [2.646, 5.286, 11.446], [7.559, 2.17, 18.067], [4.41, 3.12, 7.386], [1.981, 0.748, 5.888], [2.864, 1.546, 11.499], [0.482, 1.826, 9.432], [5.628, 8.978, 8.724], [2.21, 2.833, 12.301], [7.337, 3.072, 5.781], [9.196, 7.953, 7.328], [1.437, 8.235, 7.252], [1.948, 9.433, 12.991], [4.137, 3.268, 14.678], [3.996, 1.17, 18.257], [2.529, 0.984, 22.303], [0.777, 7.383, 22.728], [10.085, 4.7, 16.527], [2.533, 10.231, 20.719], [8.811, 7.263, 16.139], [6.03, 10.238, 20.716], [9.528, 0.985, 22.301], [6.03, 7.711, 20.916], [9.636, 10.395, 18.486], [6.029, 0.988, 22.3], [8.966, 8.65, 12.349], [0.914, 9.878, 14.21], [6.029, 2.461, 20.91], [9.249, 6.982, 18.01], [7.781, 8.825, 21.199], [7.78, 4.943, 22.672], [6.029, 6.238, 22.304], [0.781, 3.57, 21.201], [4.281, 4.942, 22.676], [0.911, 3.654, 19.106], [4.332, 2.611, 16.521], [3.308, 4.365, 13.343], [10.035, 9.746, 16.669], [2.943, 8.744, 16.607], [3.987, 6.34, 18.459], [10.062, 3.801, 13.368], [0.78, 4.94, 22.673], [9.53, 7.706, 20.907], [3.716, 0.791, 15.676], [7.783, 7.385, 22.726], [8.529, 8.64, 18.778], [7.78, 3.575, 21.199], [2.53, 7.704, 20.913], [0.88, 8.997, 19.04], [4.278, 8.823, 21.203], [9.992, 5.264, 14.63], [7.78, 10.193, 22.674], [0.778, 10.19, 22.67], [7.368, 3.519, 18.958], [2.53, 2.454, 20.912], [0.888, 1.058, 18.196], [4.232, 9.038, 19.162], [4.278, 7.383, 22.731], [6.773, 4.323, 12.758], [9.531, 2.457, 20.912], [7.438, 6.178, 18.086], [4.268, 3.78, 19.118], [2.485, 4.866, 18.591], [4.279, 3.574, 21.201], [4.777, 9.544, 15.274], [7.616, 0.718, 18.876], [0.369, 2.97, 17.207], [2.529, 6.234, 22.305], [6.029, 4.989, 20.718], [4.279, 2.134, 22.727], [4.281, 10.192, 22.676], [5.769, 5.097, 18.601], [7.779, 2.135, 22.725], [9.527, 10.234, 20.716], [5.082, 5.446, 13.078], [5.577, 10.516, 18.516], [9.531, 4.983, 20.715], [0.78, 2.132, 22.731], [2.539, 3.544, 17.075], [2.642, 7.985, 18.363], [1.216, 6.445, 18.195], [9.529, 6.236, 22.299], [0.856, 1.978, 15.592], [0.781, 8.82, 21.198], [2.532, 4.982, 20.72], [0.155, 1.672, 13.536], [5.543, 4.568, 16.724], [1.672, 10.553, 16.274], [5.629, 7.765, 14.655], [6.731, 6.287, 15.767], [5.811, 9.427, 16.957], [1.662, 5.132, 13.99], [0.851, 4.581, 12.003], [7.912, 5.297, 14.289], [9.055, 2.044, 17.448], [8.742, 0.567, 14.08], [9.282, 9.028, 14.769], [4.371, 1.248, 11.958], [2.439, 1.16, 19.314], [4.835, 7.528, 12.862], [7.464, 9.174, 11.166], [5.454, 8.736, 11.357], [7.071, 2.608, 13.765]]}, "notes_on_the_results": {"known_limit": "Where our DFT code holds a lanthanide's 4f shell in the core, it uses pslibrary's PAW files with an added f projector. That projector was set by agreement with VASP, so a repeat in VASP isn't wholly independent. "}, "run_times": ["melt and quench of 2 cells with the learned potential PET-MAD, 64 runs (162 atoms): 2,444 to 7,464 s each on 4 vCPUs (AMD EPYC, Intel Xeon).", "r²SCAN relaxation in our DFT code, 128 runs (162 atoms): 111 to 1,557 s each on 16 vCPUs (AMD EPYC, Intel Xeon).", "HSE06 single point in our DFT code, 4 runs (162 atoms): 434 to 1,188 s each on 16 vCPUs (AMD EPYC, Intel Xeon)."]}